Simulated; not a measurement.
{"material": "monolayer ZrS₃ on Au(111)", "family": "contacts to monolayer semiconductors", "design": {"channel": "ZrS3", "contact": "Au", "face": null}, "system": "monolayer ZrS₃ on Au(111)", "channel": "ZrS₃", "contact": "Au", "contact_structure": "fcc", "contact_face": "(111)", "method": "One unstrained sheet on a slab of the contact, relaxed in r²SCAN+rVV10 by our DFT code, with 0.1 eV of Gaussian smearing, from a structure that the learned potential PET-MAD had chosen and relaxed. The free sheet's HSE06 band edges, with spin–orbit shifts from r²SCAN in VASP, are placed by the electrostatic potential at the sheet's innermost atoms. The values are the cells' weighted mean.", "check_against_measurements": {"summary": "Against published spectra of 18 monolayers on clean conductors (such as those of Bruix et al.), hole barriers were 0.20 eV off (root mean square, and 0.64 at worst), and the change from one channel to another 0.13 eV off, while three monolayer transistors' electron barriers (Xing et al. and Liu et al.) were 0.16 to 0.63 eV under the calculated ones. The change from one contact to another is much less sure: in those spectra it was 0.23 eV off, no better than predicting no change (0.20), and in devices, mostly of thicker flakes that were calculated as one sheet, it was 0.34 eV off against 0.42, a gain that rests on one laboratory's series, with only 5 of 14 large calculated changes measured at half their size or more. One more measured contact gave no result, as its relaxation didn't settle. A later comparison, with one spectrum each of MoSSe, WSSe, PtTe₂, phosphorene, arsenene and PbI₂ (such as that of Sakano et al.), was worse: their hole barriers were 0.38 eV off (0.73 for phosphorene), and a change of channel 0.41 eV, against 0.73 for predicting none. Beyond those, only the dichalcogenides of Mo and W, PtSe₂, InSe and GaSe were compared. The other properties, the metallic compounds and most of the other contacts weren't.", "properties": {"electron barrier": {"bar": "missed, with an error of 0.23 eV in a change of contact in spectra, against 0.20 for predicting no change, though it met the bar in devices and, over all the spectra, for a change of channel", "least_change_taken_as_resolved": "0.45 eV"}, "hole barrier": {"bar": "missed, with an error of 0.23 eV in a change of contact in spectra, against 0.20 for predicting no change, though it met the bar in devices and, over all the spectra, for a change of channel", "least_change_taken_as_resolved": "0.45 eV"}}, "failed": {"a barrier's change between two contacts, against spectra": "an error in a change of 0.23 eV, against a bar of 0.40 and 0.20 for predicting no change, though it beat that against devices"}}, "limits": "This is an ideal, clean and static contact to an undoped sheet, unlike a metal that is evaporated straight onto one. The free sheet's edges are moved rigidly, which leaves out the contact's screening of the gap and the mixing of their states. Barriers read from transistors can be far lower. Only pure Fe, Co and Ni have spin, and no charge density wave is looked for, though a contact's free top layer can relax into one. The sheet can shift one thin slab's work function by up to about 0.3 eV.", "definitions": "The electron barrier is the sheet's conduction edge less the Fermi level, and the hole barrier the Fermi level less its valence edge. The spacing is between the two facing planes of atoms. The work of separation parts the two without letting either relax.", "free_sheet": {"structure": "ZrSe₃ type", "lattice_A": [3.635, 5.155], "ionisation_energy_eV": 6.634, "electron_affinity_eV": 4.61}, "values": {"electron_barrier_eV": 0.172, "hole_barrier_eV": 1.852, "work_function_of_slab_underside_eV": 5.211, "vacuum_level_change_on_adding_sheet_eV": -0.418, "rigid_work_of_separation_J_per_m2": 0.584, "spacing_between_outer_planes_A": 2.84}, "cells": [{"contact_thickness": "4 planes", "contact_strains": [0.0266, 0.003], "area_A2": 74.94, "weight": 0.5, "values": {"electron_barrier_eV": 0.171, "hole_barrier_eV": 1.853, "work_function_of_slab_underside_eV": 5.229, "vacuum_level_change_on_adding_sheet_eV": -0.437, "rigid_work_of_separation_J_per_m2": 0.582, "spacing_between_outer_planes_A": 2.843}, "largest_force_eV_per_A": 0.023, "structure_from_learned_potential": {"cell_A": [[0.0, 5.155, 0.0], [-14.539, 0.0, 0.0], [0.0, 0.0, 29.857]], "symbols": ["Zr", "Zr", "S", "S", "S", "S", "S", "S", "Zr", "Zr", "S", "S", "S", "S", "S", "S", "Zr", "Zr", "S", "S", "S", "S", "S", "S", "Zr", "Zr", "S", "S", "S", "S", "S", "S", "Au", "Au", "Au", "Au", "Au", "Au", "Au", "Au", "Au", "Au", "Au", "Au", "Au", "Au", "Au", "Au", "Au", "Au", "Au", "Au", "Au", "Au", "Au", "Au", "Au", "Au", "Au", "Au", "Au", "Au", "Au", "Au", "Au", "Au", "Au", "Au", "Au", "Au", "Au", "Au"], "positions_A": [[-12.712, 1.276, 21.294], [-10.896, 3.854, 18.528], [-12.744, 2.838, 16.896], [-10.898, 2.308, 22.854], [-12.682, 4.914, 16.939], [-10.894, 5.394, 22.852], [-12.713, 3.851, 20.362], [-10.894, 6.432, 19.406], [-9.077, 1.278, 21.294], [-7.262, 3.834, 18.522], [-9.112, 2.795, 16.933], [-7.262, 2.311, 22.854], [-9.054, 4.872, 16.901], [-7.261, 5.397, 22.854], [-9.075, 3.856, 20.362], [-7.259, 6.422, 19.403], [-5.443, 1.278, 21.294], [-3.628, 3.855, 18.53], [-5.405, 2.796, 16.931], [-3.626, 2.308, 22.855], [-5.479, 4.872, 16.901], [-3.627, 5.394, 22.852], [-5.445, 3.856, 20.363], [-3.625, 6.432, 19.406], [-1.808, 1.276, 21.294], [0.007, 3.875, 18.523], [-1.778, 2.84, 16.896], [0.008, 2.306, 22.857], [-1.85, 4.915, 16.939], [0.009, 5.391, 22.851], [-1.806, 3.851, 20.363], [0.009, 6.442, 19.404], [-1.453, 2.547, 14.141], [0.001, -0.016, 14.079], [-4.362, 2.553, 14.106], [-2.907, -0.008, 14.106], [-7.27, 2.556, 14.077], [-5.812, -0.004, 14.142], [-10.175, 2.553, 14.103], [-8.723, -0.004, 14.142], [-13.079, 2.546, 14.14], [-11.629, -0.008, 14.107], [0.0, 3.436, 11.76], [-13.085, 0.859, 11.76], [-2.908, 3.436, 11.76], [-1.454, 0.859, 11.76], [-5.815, 3.436, 11.76], [-4.362, 0.859, 11.76], [-8.723, 3.436, 11.76], [-7.269, 0.859, 11.76], [-11.631, 3.436, 11.76], [-10.177, 0.859, 11.76], [-13.085, 4.296, 9.4], [-11.631, 1.718, 9.4], [-1.454, 4.296, 9.4], [-14.539, 1.718, 9.4], [-4.362, 4.296, 9.4], [-2.908, 1.718, 9.4], [-7.269, 4.296, 9.4], [-5.815, 1.718, 9.4], [-10.177, 4.296, 9.4], [-8.723, 1.718, 9.4], [-11.631, 0.0, 7.0], [-10.177, 2.577, 7.0], [0.0, 0.0, 7.0], [-13.085, 2.577, 7.0], [-2.908, 0.0, 7.0], [-1.454, 2.577, 7.0], [-5.815, 0.0, 7.0], [-4.362, 2.577, 7.0], [-8.723, 0.0, 7.0], [-7.269, 2.577, 7.0]]}, "structure_after_dft": {"cell_A": [[0.0, 5.155, 0.0], [-14.539, 0.0, 0.0], [0.0, 0.0, 29.857]], "symbols": ["Zr", "Zr", "S", "S", "S", "S", "S", "S", "Zr", "Zr", "S", "S", "S", "S", "S", "S", "Zr", "Zr", "S", "S", "S", "S", "S", "S", "Zr", "Zr", "S", "S", "S", "S", "S", "S", "Au", "Au", "Au", "Au", "Au", "Au", "Au", "Au", "Au", "Au", "Au", "Au", "Au", "Au", "Au", "Au", "Au", "Au", "Au", "Au", "Au", "Au", "Au", "Au", "Au", "Au", "Au", "Au", "Au", "Au", "Au", "Au", "Au", "Au", "Au", "Au", "Au", "Au", "Au", "Au"], "positions_A": [[-12.711, 1.272, 21.26], [-10.894, 3.849, 18.507], [-12.739, 2.839, 16.893], [-10.894, 2.308, 22.829], [-12.68, 4.908, 16.93], [-10.894, 5.391, 22.828], [-12.712, 3.85, 20.371], [-10.894, 6.427, 19.384], [-9.076, 1.272, 21.261], [-7.259, 3.828, 18.503], [-9.107, 2.792, 16.929], [-7.259, 2.308, 22.827], [-9.05, 4.86, 16.896], [-7.259, 5.392, 22.832], [-9.075, 3.849, 20.372], [-7.259, 6.415, 19.383], [-5.442, 1.272, 21.261], [-3.625, 3.85, 18.507], [-5.41, 2.793, 16.928], [-3.624, 2.307, 22.829], [-5.471, 4.861, 16.896], [-3.624, 5.391, 22.828], [-5.443, 3.849, 20.372], [-3.625, 6.427, 19.384], [-1.807, 1.272, 21.26], [0.01, 3.871, 18.502], [-1.78, 2.84, 16.893], [0.01, 2.306, 22.832], [-1.838, 4.909, 16.93], [0.01, 5.39, 22.826], [-1.806, 3.85, 20.371], [0.01, 6.439, 19.382], [-1.448, 2.553, 14.092], [0.0, -0.014, 14.038], [-4.352, 2.56, 14.06], [-2.92, -0.005, 14.062], [-7.269, 2.565, 14.036], [-5.823, 0.004, 14.095], [-10.187, 2.56, 14.06], [-8.716, 0.004, 14.095], [-13.09, 2.553, 14.092], [-11.618, -0.005, 14.063], [0.0, 3.436, 11.74], [-13.085, 0.859, 11.74], [-2.908, 3.436, 11.74], [-1.454, 0.859, 11.74], [-5.815, 3.436, 11.74], [-4.362, 0.859, 11.74], [-8.723, 3.436, 11.74], [-7.269, 0.859, 11.74], [-11.631, 3.436, 11.74], [-10.177, 0.859, 11.74], [-13.085, 4.296, 9.426], [-11.631, 1.718, 9.426], [-1.454, 4.296, 9.426], [-14.539, 1.718, 9.426], [-4.362, 4.296, 9.426], [-2.908, 1.718, 9.426], [-7.269, 4.296, 9.426], [-5.815, 1.718, 9.426], [-10.177, 4.296, 9.426], [-8.723, 1.718, 9.426], [-11.631, 0.0, 7.086], [-10.177, 2.577, 7.086], [0.0, 0.0, 7.086], [-13.085, 2.577, 7.086], [-2.908, 0.0, 7.086], [-1.454, 2.577, 7.086], [-5.815, 0.0, 7.086], [-4.362, 2.577, 7.086], [-8.723, 0.0, 7.086], [-7.269, 2.577, 7.086]]}}, {"contact_thickness": "5 planes", "contact_strains": [0.0266, 0.003], "area_A2": 74.94, "weight": 0.5, "values": {"electron_barrier_eV": 0.173, "hole_barrier_eV": 1.851, "work_function_of_slab_underside_eV": 5.193, "vacuum_level_change_on_adding_sheet_eV": -0.4, "rigid_work_of_separation_J_per_m2": 0.586, "spacing_between_outer_planes_A": 2.837}, "largest_force_eV_per_A": 0.018, "structure_from_learned_potential": {"cell_A": [[0.0, 5.155, 0.0], [-14.539, 0.0, 0.0], [0.0, 0.0, 32.235]], "symbols": ["Zr", "Zr", "S", "S", "S", "S", "S", "S", "Zr", "Zr", "S", "S", "S", "S", "S", "S", "Zr", "Zr", "S", "S", "S", "S", "S", "S", "Zr", "Zr", "S", "S", "S", "S", "S", "S", "Au", "Au", "Au", "Au", "Au", "Au", "Au", "Au", "Au", "Au", "Au", "Au", "Au", "Au", "Au", "Au", "Au", "Au", "Au", "Au", "Au", "Au", "Au", "Au", "Au", "Au", "Au", "Au", "Au", "Au", "Au", "Au", "Au", "Au", "Au", "Au", "Au", "Au", "Au", "Au", "Au", "Au", "Au", "Au", "Au", "Au", "Au", "Au", "Au", "Au"], "positions_A": [[-12.712, 1.272, 23.673], [-10.896, 3.851, 20.906], [-12.742, 2.837, 19.272], [-10.898, 2.307, 25.232], [-12.684, 4.912, 19.32], [-10.893, 5.392, 25.233], [-12.713, 3.848, 22.741], [-10.894, 6.428, 21.785], [-9.077, 1.275, 23.673], [-7.262, 3.832, 20.9], [-9.11, 2.792, 19.311], [-7.262, 2.31, 25.232], [-9.054, 4.869, 19.28], [-7.26, 5.395, 25.235], [-9.075, 3.853, 22.741], [-7.259, 6.419, 21.783], [-5.443, 1.275, 23.673], [-3.628, 3.852, 20.907], [-5.406, 2.793, 19.309], [-3.625, 2.307, 25.233], [-5.478, 4.869, 19.28], [-3.627, 5.392, 25.233], [-5.444, 3.853, 22.742], [-3.625, 6.428, 21.785], [-1.807, 1.272, 23.673], [0.008, 3.872, 20.901], [-1.778, 2.838, 19.272], [0.008, 2.304, 25.235], [-1.848, 4.914, 19.32], [0.009, 5.389, 25.232], [-1.806, 3.848, 22.742], [0.01, 6.438, 21.783], [-1.453, 2.547, 16.516], [0.002, -0.016, 16.453], [-4.362, 2.554, 16.481], [-2.907, -0.008, 16.479], [-7.269, 2.556, 16.453], [-5.811, -0.004, 16.516], [-10.174, 2.553, 16.478], [-8.722, -0.004, 16.517], [-13.078, 2.546, 16.515], [-11.628, -0.008, 16.48], [0.0, 3.436, 14.132], [-13.085, 0.859, 14.132], [-2.908, 3.436, 14.132], [-1.454, 0.859, 14.132], [-5.815, 3.436, 14.132], [-4.362, 0.859, 14.132], [-8.723, 3.436, 14.132], [-7.269, 0.859, 14.132], [-11.631, 3.436, 14.132], [-10.177, 0.859, 14.132], [-13.085, 4.296, 11.77], [-11.631, 1.718, 11.77], [-1.454, 4.296, 11.77], [-14.539, 1.718, 11.77], [-4.362, 4.296, 11.77], [-2.908, 1.718, 11.77], [-7.269, 4.296, 11.77], [-5.815, 1.718, 11.77], [-10.177, 4.296, 11.77], [-8.723, 1.718, 11.77], [-11.631, 0.0, 9.404], [-10.177, 2.577, 9.404], [0.0, 0.0, 9.404], [-13.085, 2.577, 9.404], [-2.908, 0.0, 9.404], [-1.454, 2.577, 9.404], [-5.815, 0.0, 9.404], [-4.362, 2.577, 9.404], [-8.723, 0.0, 9.404], [-7.269, 2.577, 9.404], [-10.177, 0.859, 7.0], [-8.723, 3.436, 7.0], [-13.085, 0.859, 7.0], [-11.631, 3.436, 7.0], [-1.454, 0.859, 7.0], [0.0, 3.436, 7.0], [-4.362, 0.859, 7.0], [-2.908, 3.436, 7.0], [-7.269, 0.859, 7.0], [-5.815, 3.436, 7.0]]}, "structure_after_dft": {"cell_A": [[0.0, 5.155, 0.0], [-14.539, 0.0, 0.0], [0.0, 0.0, 32.235]], "symbols": ["Zr", "Zr", "S", "S", "S", "S", "S", "S", "Zr", "Zr", "S", "S", "S", "S", "S", "S", "Zr", "Zr", "S", "S", "S", "S", "S", "S", "Zr", "Zr", "S", "S", "S", "S", "S", "S", "Au", "Au", "Au", "Au", "Au", "Au", "Au", "Au", "Au", "Au", "Au", "Au", "Au", "Au", "Au", "Au", "Au", "Au", "Au", "Au", "Au", "Au", "Au", "Au", "Au", "Au", "Au", "Au", "Au", "Au", "Au", "Au", "Au", "Au", "Au", "Au", "Au", "Au", "Au", "Au", "Au", "Au", "Au", "Au", "Au", "Au", "Au", "Au", "Au", "Au"], "positions_A": [[-12.711, 1.269, 23.621], [-10.893, 3.846, 20.87], [-12.738, 2.838, 19.25], [-10.893, 2.306, 25.188], [-12.679, 4.906, 19.291], [-10.893, 5.389, 25.188], [-12.712, 3.846, 22.731], [-10.893, 6.424, 21.744], [-9.076, 1.269, 23.622], [-7.258, 3.825, 20.866], [-9.106, 2.787, 19.291], [-7.258, 2.307, 25.186], [-9.049, 4.856, 19.252], [-7.258, 5.39, 25.192], [-9.075, 3.847, 22.732], [-7.258, 6.412, 21.743], [-5.441, 1.269, 23.622], [-3.624, 3.847, 20.87], [-5.409, 2.788, 19.29], [-3.623, 2.305, 25.188], [-5.47, 4.857, 19.253], [-3.624, 5.388, 25.188], [-5.442, 3.847, 22.732], [-3.624, 6.424, 21.744], [-1.806, 1.269, 23.621], [0.011, 3.868, 20.865], [-1.779, 2.839, 19.249], [0.011, 2.304, 25.19], [-1.838, 4.907, 19.292], [0.011, 5.387, 25.186], [-1.805, 3.846, 22.731], [0.011, 6.436, 21.742], [-1.452, 2.544, 16.457], [-0.0, -0.02, 16.403], [-4.358, 2.551, 16.426], [-2.915, -0.013, 16.426], [-7.27, 2.555, 16.402], [-5.82, -0.006, 16.459], [-10.181, 2.552, 16.425], [-8.72, -0.006, 16.459], [-13.087, 2.544, 16.457], [-11.624, -0.012, 16.427], [0.0, 3.436, 14.1], [-13.085, 0.859, 14.1], [-2.908, 3.436, 14.1], [-1.454, 0.859, 14.1], [-5.815, 3.436, 14.1], [-4.362, 0.859, 14.1], [-8.723, 3.436, 14.1], [-7.269, 0.859, 14.1], [-11.631, 3.436, 14.1], [-10.177, 0.859, 14.1], [-13.085, 4.296, 11.784], [-11.631, 1.718, 11.784], [-1.454, 4.296, 11.784], [-14.539, 1.718, 11.784], [-4.362, 4.296, 11.784], [-2.908, 1.718, 11.784], [-7.269, 4.296, 11.784], [-5.815, 1.718, 11.784], [-10.177, 4.296, 11.784], [-8.723, 1.718, 11.784], [-11.631, 0.0, 9.466], [-10.177, 2.577, 9.466], [0.0, 0.0, 9.466], [-13.085, 2.577, 9.466], [-2.908, 0.0, 9.466], [-1.454, 2.577, 9.466], [-5.815, 0.0, 9.466], [-4.362, 2.577, 9.466], [-8.723, 0.0, 9.466], [-7.269, 2.577, 9.466], [-10.177, 0.859, 7.117], [-8.723, 3.436, 7.117], [-13.085, 0.859, 7.117], [-11.631, 3.436, 7.117], [-1.454, 0.859, 7.117], [0.0, 3.436, 7.117], [-4.362, 0.859, 7.117], [-2.908, 3.436, 7.117], [-7.269, 0.859, 7.117], [-5.815, 3.436, 7.117]]}}], "notes_on_the_results": {"notes": ["in the slab's own method the sheet's conduction edge lies at −0.04 eV from the Fermi level, so with 0.1 eV of smearing electrons enter that band and hold the Fermi level there; the electron barrier uses HSE06's edge with its spin–orbit shift, which lies at +0.21 eV from that one"]}, "run_times": ["starting structure from the learned potential PET-MAD, 2 runs (72 to 82 atoms): 38 to 43 s each on 16 vCPUs (Intel Xeon).", "r²SCAN+rVV10 relaxation in our DFT code, 2 runs (72 to 82 atoms): 507 to 760 s each on 16 vCPUs (AMD EPYC).", "r²SCAN+rVV10 single point in our DFT code, 2 runs (72 to 82 atoms): 133 to 145 s each on 60 vCPUs (AMD EPYC).", "r²SCAN+rVV10 single points on the whole and its two parts in our DFT code, 2 runs (72 to 82 atoms): 189 to 306 s each on 16 vCPUs (AMD EPYC, Intel Xeon)."]}